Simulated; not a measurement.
{"formula": "C12H12CdO6", "space_group": "C2/c", "property": "refractive index and optical absorption", "method": {"name": "r²SCAN+rVV10 by independent particles, moved to HSE06's gap, without excitons, local fields, phonons or spin–orbit coupling", "program": "dft", "known_error": "In our tests on 54 crystals with direct gaps over 1.2 eV, it missed the refractive index measured below the gap by 3% on average, while Abbe numbers were about a quarter too high, and absorption near the edge was often only half the measured."}, "notes": ["Local fields would lower the index and the absorption most for light polarised perpendicular to its chains.", "The onsets share the error of HSE06's gap. In our tests on 150 semiconductors to which it gave 1 to 4 eV, HSE06 missed the measured gap by 0.3 eV on average, and was up to about 1 eV too narrow in ionic ones.", "Coordinates of k are in the reciprocal axes of the conventional cell.", "The remaining notes are on the crystal's structure and ground state.", "The gap in r²SCAN+rVV10 is typically 20 to 30% too narrow, by our tests."], "values": {"refractive_index_at_long_wavelengths": 1.91, "electronic_permittivity": 3.65, "refractive_index_at_589_nm": 2.07, "refractive_index_at_589_nm_by_polarisation": {"at 12° from a": 1.85, "at 18° from c": 2.1, "along b": 2.27}, "birefringence_at_long_wavelengths": 0.222, "birefringence_at_589_nm": 0.423, "abbe_number": 5.3, "onset_of_direct_absorption_at_1_per_μm_eV": 3.13, "onset_above_band_gap_eV": 0.01, "onset_of_direct_absorption_at_10_per_μm_eV": 3.19, "direct_absorption_at_589_nm_per_μm": 0, "efficiency_of_an_ideal_solar_cell_0.5_μm_thick_by_direct_absorption_percent": 1.9}, "structure": {"cell": {"a": 11.778, "b": 5.255, "c": 18.97, "beta": 95.99}, "sites": [["Cd", "4e", 0, 0.1488, 0.25], ["H", "8f", 0.0418, 0.1838, 0.4873], ["H", "8f", 0.0557, 0.1675, 0.9151], ["H", "8f", 0.0617, 0.2902, 0.6799], ["H", "8f", 0.125, 0.5143, 0.5681], ["H", "8f", 0.1811, 0.1446, 0.7029], ["H", "8f", 0.2153, 0.2114, 0.1409], ["C", "8f", 0.1302, 0.507, 0.8295], ["C", "8f", 0.1335, 0.2116, 0.4938], ["C", "8f", 0.1464, 0.1426, 0.9109], ["C", "8f", 0.1804, 0.3993, 0.5388], ["C", "8f", 0.1953, 0.3017, 0.8675], ["C", "8f", 0.2014, 0.0578, 0.4544], ["O", "8f", 0.0247, 0.5406, 0.8371], ["O", "8f", 0.0973, 0.1236, 0.6912], ["O", "8f", 0.1794, 0.348, 0.2887]], "relaxed_in": "r²SCAN+rVV10", "starting_structure": "a measured one from the Crystallography Open Database"}, "ground_state": {"method": "r²SCAN+rVV10", "program": "dft", "energy_above_hull_meV_per_atom": 148, "magnetic_order": "none"}, "notes_on_the_results": {"notes": ["Every transition is moved up by 0.67 eV, which makes the least direct gap 3.13 eV, as in HSE06. That is also its band gap.", "The transition across r²SCAN+rVV10's least direct gap, at the zone-boundary point k = (1, 0, 0), is allowed: its Kane energy 2|p|²/m is 1.11 eV, as a mean over polarisations. Another strong transition lies only 0.13 eV higher, and isn't counted.", "Some polarisation reaches 1 per μm at 3.13 eV, and at 3.33 eV all of them do, a spread of 0.19 eV. The first polarisation lies at 23° from c and the last at 15° from a, 88° apart.", "Up to 10 eV, the mean ε₂, smoothed by 0.1 eV, has 6 peaks, of which the lowest in energy and the most prominent are 16 at 3.3 eV, 1.4 at 4.2 eV, 1.4 at 5.2 eV and 2.7 at 6.1 eV.", "The mean indices, the absorption, its onsets and the efficiency are from n and k averaged over the three principal polarisations, whose permittivities are the eigenvalues of the complex tensor. The electronic permittivity is the mean of those eigenvalues in the static limit, and so needn't be the mean index squared.", "Sunlight (AM1.5G) offers 1.3 mA/cm² above the band gap of 3.13 eV, of which a film 500 nm thick on a mirror, with no reflection at its front, absorbs 0.8. With only the radiative loss of a perfect absorber with that gap, a film's efficiency would be 1.9%.", "At photon energies where a polarisation has a negative ε₁ and an ε₂ under 0.05, it reflects light and hardly absorbs it, so its k counts as zero in the absorption, the onsets and the efficiency. That holds for a uniform film, and for these smeared lines, which have no far tails. Lines with tails could absorb much of that light, and so could a film of very fine grains, unless all three ε₁ are negative. Counting that k would raise the efficiency from 1.9 to 3.2%.", "The remaining notes are on the crystal's structure and ground state.", "Its volume ends 7% smaller than in the measured structure from which it began. The calculation leaves out thermal and zero-point expansion."]}, "run_times": {"this_property": ["HSE06 single point with band energies (62 atoms, 15 k-points, bands at 7 k-points): 40 s on 16 vCPUs (AMD EPYC).", "r²SCAN+rVV10 single point with independent-particle optics (62 atoms, 36 k-points, 261 bands, k·p interpolation between the k-points): 49 s on 16 vCPUs (AMD EPYC).", "r²SCAN+rVV10 single point with independent-particle optics (62 atoms, 36 k-points, 1 k-point for the optics, 80 empty bands): 29 s on 16 vCPUs (AMD EPYC).", "Together these used 31 vCPU-minutes."]}}